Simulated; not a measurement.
{"formula": "CuRh2S4", "space_group": "Fd-3m", "property": "relaxed structure and ground state", "method": {"name": "vdW-DF2", "program": "VASP 6.6.1", "in_general": "The crystal is relaxed with density functional theory in VASP, a plane-wave PAW code, using vdW-DF2, a nonlocal van der Waals functional, with spin. DFT starts from a learned potential's guess (PET-MAD or PET-OMat) where that lies near the starting structure, and from the starting structure too where the guess goes far. A few collinear magnetic orders are tried wherever a moment survives, and the relaxation keeps the starting symmetry unless such an order lowers it. All this is at 0 K, for perfectly ordered crystals, without zero-point energy, spin–orbit coupling or a Hubbard U. VASP gives the energies, forces and stresses, and our own optimiser moves the atoms and the cell, with the stress corrected for the finite cutoff."}, "values": {"volume_Å3_per_atom": 18.85, "density_g_per_cm3": 5.0, "formation_energy_eV_per_atom": -0.501, "band_gap_eV": 0.0, "magnetic_order": "none"}, "structure": {"origin_choice": 2, "cell": {"a": 10.182}, "sites": [["Cu", "8a", 0.125, 0.125, 0.125], ["Rh", "16d", 0.5, 0.5, 0.5], ["S", "32e", 0.2596, 0.2596, 0.2596]], "relaxed_in": "vdW-DF2", "starting_structure": "a measured one from the Crystallography Open Database", "before_relaxation": {"space_group": "Fd-3m", "origin_choice": 2, "cell": {"a": 9.791}, "sites": [["Cu", "8a", 0.125, 0.125, 0.125], ["Rh", "16d", 0.5, 0.5, 0.5], ["S", "32e", 0.259, 0.259, 0.259]]}}, "measured": ["Measured at an unlisted temperature: a = 9.791 Å (Riedel et al., Journal of Solid State Chemistry, 1981; COD 9012150). The relaxed volume is 12.5% larger. In the measured cell, the relaxed fractional coordinates put every atom within 0.01 Å of its measured place."], "notes_on_the_results": {"notes": ["Relaxed CuRh₂S₄: space group Fd-3m, 14 atoms in the primitive cell, 18.85 Å³ per atom, 5.00 g/cm³", "Neighbours: Cu has 4 S at 2.37 Å [CuS₄ tetrahedron]. Rh has 6 S at 2.45 Å [RhS₆ octahedron, angles 85 to 95°]. S has 1 Cu at 2.37 Å and 3 Rh at 2.45 Å. The shortest Rh–Rh distance is 3.60 Å.", "Formation energy: −0.501 eV per atom, from fcc Cu (space group Fm-3m), fcc Rh (space group Fm-3m) and orthorhombic S₈ (space group Fddd).", "Magnetism: no moments. No lower state came from starting with parallel or opposed spins.", "Band gap (vdW-DF2): none, so it is a metal. The density of states at the Fermi level, averaged over about 0.1 eV, is 0.90 per eV per atom."]}, "run_times": {"this_calculation": ["VASP, vdW-DF2 single point, 6 runs (14 atoms): from 44 s (128 k-points, light settings) to 3.6 min (5×5×5 k-mesh, spin-polarised, light settings) on 16 vCPUs (Intel Xeon), summing to 9.1 min.", "VASP, vdW-DF2 single point, 2 runs (28 atoms, 64 k-points, spin-polarised, light settings): 3.9 to 4.3 min each on 32 vCPUs.", "The learned potential PET-OMat, finite-difference Hessian to precondition DFT's relaxation (14 atoms): 8 s on 4 vCPUs (Intel Xeon).", "VASP, vdW-DF2 relaxation (14 atoms, 5×5×5 k-mesh, 3 steps): 3.7 min on 16 vCPUs (Intel Xeon).", "VASP, vdW-DF2 single point with band energies (14 atoms, 6×6×6 k-mesh, bands at 32 k-points): 3.9 min on 16 vCPUs (Intel Xeon).", "Together these used 8.8 vCPU-hours."]}}